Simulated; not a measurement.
{"formula": "C3H10N10O2", "space_group": "P-1", "property": "band gap", "method": {"name": "HSE06, without phonons or spin–orbit coupling, but for the values that name the coupling", "program": "dft", "known_error": "In our tests on crystals of molecules or rare-gas atoms, HSE06's gap was 2 to 4.6 eV narrower than our G₀W₀'s and 3.8 narrower than one measured band gap, though 0.3 above one edge of absorption."}, "notes": ["Coordinates of k are in the reciprocal axes of the conventional cell."], "structure": {"cell": {"a": 3.606, "b": 8.427, "c": 14.058, "alpha": 91.41, "beta": 93.23, "gamma": 96.71}, "sites": [["C", "2i", 0.037, 0.2544, 0.1816], ["C", "2i", 0.3858, 0.3601, 0.6448], ["C", "2i", 0.4077, 0.78, 0.0449], ["H", "2i", 0.1511, 0.2162, 0.4478], ["H", "2i", 0.2305, 0.8035, 0.4932], ["H", "2i", 0.1834, 0.5306, 0.5633], ["H", "2i", 0.1996, 0.8184, 0.0908], ["H", "2i", 0.2659, 0.5779, 0.238], ["H", "2i", 0.2753, 0.1234, 0.609], ["H", "2i", 0.3469, 0.7817, 0.2665], ["H", "2i", 0.3736, 0.1206, 0.9608], ["H", "2i", 0.4725, 0.6021, 0.6634], ["H", "2i", 0.5209, 0.6749, 0.0723], ["O", "2i", 0.1162, 0.9604, 0.2383], ["O", "2i", 0.4357, 0.0615, 0.3672], ["N", "2i", 0.0241, 0.5913, 0.8321], ["N", "2i", 0.0254, 0.2606, 0.5044], ["N", "2i", 0.0954, 0.8402, 0.8936], ["N", "2i", 0.1961, 0.5878, 0.9162], ["N", "2i", 0.2253, 0.2263, 0.2657], ["N", "2i", 0.2345, 0.7355, 0.9511], ["N", "2i", 0.2367, 0.2356, 0.5881], ["N", "2i", 0.2563, 0.0791, 0.2881], ["N", "2i", 0.3436, 0.5083, 0.6217], ["N", "2i", 0.4258, 0.6703, 0.275]], "relaxed_in": "r²SCAN+rVV10", "starting_structure": "a measured one from the Crystallography Open Database"}, "values": {"band_gap_eV": 4.39, "gap_type": "direct", "valence_top_at": "zone-boundary point k = (0.5, 0, −0.5)", "conduction_bottom_at": "zone-boundary point k = (0.5, 0, −0.5)", "least_direct_gap_eV": 4.39, "band_gap_with_spin_orbit_eV": 4.39}, "ground_state": {"method": "r²SCAN+rVV10", "program": "dft", "energy_above_hull_meV_per_atom": 324, "band_gap_eV": 3.47, "magnetic_order": "none"}, "notes_on_the_results": {"notes": ["The valence bands are as high at the zone-boundary point k = (0.5, 0, 0), to within 0.01 eV.", "Spin–orbit coupling doesn't change the gap in r²SCAN on this structure, and so is taken not to change HSE06's.", "The remaining notes are on the crystal's structure and ground state.", "Its volume ends 6% smaller than in the measured structure from which it began. The calculation leaves out thermal and zero-point expansion."]}, "run_times": {"this_property": ["HSE06 single point with band energies (50 atoms, 18 k-points, bands at 6 k-points): 49 s on 16 vCPUs (Intel Xeon).", "r²SCAN single point, 2 runs (50 atoms): 12 s (24 k-points) and 20 s (96 k-points) on 16 vCPUs (Intel Xeon).", "r²SCAN single point with band energies, 2 runs (50 atoms, 24 k-points): 12 s (bands at 14 k-points) and 44 s (bands at 94 k-points) on 16 vCPUs (Intel Xeon).", "r²SCAN+SOC single point with band energies (50 atoms, 24 k-points, with a search for the band edges over many further k-points): 28 s on 16 vCPUs (Intel Xeon).", "Together these used 44 vCPU-minutes.", "Of these, the runs added for a study of the band edges with spin–orbit coupling (methods run: r²SCAN, r²SCAN+SOC) used 31 vCPU-minutes.", "A calculation may also rest on runs that weren't added for it."]}}